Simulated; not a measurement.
{"formula": "Cs3Np3SnS8", "space_group": "R-3m", "property": "electric field gradients and quadrupole couplings", "method": {"name": "r²SCAN+rVV10", "program": "dft", "known_error": "In our tests on 74 crystals, none a known magnet or with a U, 83 quadrupole couplings lay typically 10% from the measured ones, but small ones can be far off, and in four salts with nearly degenerate d orbitals Fe's Mössbauer splittings were mostly 1.6 to 3 times too large."}, "notes": ["The gradients are for atoms at rest. Vzz is the tensor's principal value of largest size. A coupling is the size of eQVzz/h, for the isotope's tabulated quadrupole moment Q (Stone, IAEA, INDC(NDS)-0833, 2021). A site's number counts its element's sites in the structure's order.", "Spin–orbit coupling is left out, which can move the gradients at and beside Np and Sn. In our tests it moved some heavy elements' by next to nothing, and Bi's in Bi₂Se₃ by over half.", "The gradients are those of the magnetic state, whose order, uneven filling of the orbitals or slight distortion can give a site a gradient or an asymmetry that the structure's symmetry forbids. Where it makes a site's atoms differ, the largest is given. An NQR line leaves out the hyperfine field of that order, which would split it.", "The remaining notes are on the crystal's structure and ground state.", "A partly filled 5f shell has several states in r²SCAN, and a calculation can end in one that is up to 0.1 eV per atom above the lowest, with another gap and another ranking of the magnetic orders.", "The ground state's moments on neptunium are the spins alone, without the orbital moments that spin–orbit coupling brings. The real moments on neptunium, and their order, may be quite different, or they may vanish.", "r²SCAN puts the filled 5f levels of neptunium too high and the empty ones too low, which can close a gap.", "r²SCAN+rVV10 can give a metal moments that are too large, or that the real one lacks, and can choose the wrong order."], "caution": "Some of these results are doubtful; see the notes after them.", "structure": {"cell": {"a": 8.18, "c": 24.239}, "sites": [["Cs", "9d", 0.5, 0, 0.5], ["Np", "9e", 0.5, 0, 0], ["Sn", "3a", 0, 0, 0], ["S", "6c", 0, 0, 0.2724], ["S", "18h", 0.17, 0.83, 0.6078]], "relaxed_in": "r²SCAN+rVV10", "starting_structure": "a calculated one from the Alexandria database"}, "values": {"sites": {"Cs": {"Vzz_1e21_V_per_m2": -14.7, "asymmetry": 0.48, "isotope": "133Cs", "quadrupole_coupling_size_MHz": 1.22, "highest_NQR_line_MHz": 0.256}, "Np": {"Vzz_1e21_V_per_m2": null}, "Sn": {"Vzz_1e21_V_per_m2": null}, "S1": {"Vzz_1e21_V_per_m2": 0.3, "asymmetry": 0.0, "Vzz_axis": "along c", "isotope": "33S", "quadrupole_coupling_size_MHz": 0.508, "highest_NQR_line_MHz": 0.254}, "S2": {"Vzz_1e21_V_per_m2": 7.1, "asymmetry": 0.04, "Vzz_axis": "towards a neighbouring Sn", "isotope": "33S", "quadrupole_coupling_size_MHz": 11.9, "highest_NQR_line_MHz": 5.96}}}, "ground_state": {"method": "r²SCAN+rVV10", "program": "dft", "energy_above_hull_meV_per_atom": 52, "magnetic_order": "antiferromagnetic", "kind_of_order_is_decided_in_this_method": false}, "notes_on_the_results": {"notes": ["In 10²¹ V/m², Vzz comes out as +23.6 (asymmetry 0.49) at Np. That isn't given as a value, since the f shell may be partly filled, and this calculation can't be relied on for which of its orbitals are filled.", "In 10²¹ V/m², Vzz comes out as −0.22 (asymmetry 0.00) at Sn. That isn't given as a value, since it changes much with the k-points.", "At S1, a coarser mesh of k-points changes the gradient by 7%.", "By Löwdin's projections, S1's p orbital along the axis of Vzz holds 1.53 electrons, and the two across it 1.54 each on average; S2's p orbital along the axis of Vzz holds 1.47 electrons, and the two across it 1.59 each on average. These counts move charge from anions to cations, so they compare only between sites with like neighbours, and to about 0.03 electron. In our tests an imbalance of under 0.2 electron followed the gradient poorly.", "At Cs, a coarser mesh of k-points may change the gradient by up to a quarter, or by 0.04 × 10²¹ V/m² where it is small.", "The remaining notes are on the crystal's structure and ground state.", "The magnetic order is undecided, since the lowest states are too close to rank with confidence.", "Spin–orbit coupling takes the ground state's density of states at the Fermi level from 0.32 to 0.41 per eV per atom."]}, "run_times": {"this_property": ["r²SCAN+rVV10 single point with electric field gradients, 2 runs (30 atoms, spin-polarised): 2.9 min (196 k-points) and 6.5 min (50 k-points) on 16 vCPUs.", "r²SCAN+rVV10 single point (30 atoms, 100 k-points, spin-polarised): 5.6 min on 16 vCPUs (Intel Xeon).", "Together these used 4.0 vCPU-hours."]}}